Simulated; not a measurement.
{"formula": "Tm2ReC2", "space_group": "Pnma", "property": "electric field gradients and quadrupole couplings", "method": {"name": "r²SCAN", "program": "our DFT code", "known_error": "In our tests on 74 crystals, 83 quadrupole couplings of various elements lay typically 10% from the measured ones, and within 25% four times in five, though small ones can be far off."}, "notes": ["The gradients are for atoms at rest. Vzz is the tensor's principal value of largest size. A coupling is the size of eQVzz/h, for the isotope's tabulated quadrupole moment Q (Stone, IAEA, INDC(NDS)-0833, 2021). A site's number counts its element's sites in the structure's order. The gradients are calculated with harder PAW data than usual, which can change the gradients at elements other than Re by about a tenth.", "Spin–orbit coupling is left out, which can move the gradients at and beside Re. In our tests it moved some heavy elements' by next to nothing, and Bi's in Bi₂Se₃ by over half.", "In our tests on five metals of lanthanides with 4f in the core, each relaxed in both codes, our DFT code's and VASP's gradients at atoms other than the lanthanide and Pt differed by up to a quarter, and small ones and their asymmetries by more.", "Any hyperfine field from the 4f moments of Tm is left out.", "The remaining notes are on the crystal's structure and ground state.", "Tm is calculated as trivalent, with its 4f electrons held in the core, so their moment and levels are left out. Its PAW file is pslibrary's, regenerated with an added f projector that was set by agreement with VASP.", "The ground state's values with spin–orbit coupling are our DFT code's without it, plus the changes that VASP finds in r²SCAN, since our DFT code can't add it with our PAW files that hold 4f electrons in the core."], "caution": "Some of these results are doubtful; see the notes after them.", "values": {"sites": {"Tm1": {"Vzz_1e21_V_per_m2": null}, "Tm2": {"Vzz_1e21_V_per_m2": null}, "Re": {"Vzz_1e21_V_per_m2": -46.9, "asymmetry": 0.62, "Vzz_axis": "at 20° to its shortest bond (to C)", "isotope": "187Re", "quadrupole_coupling_size_MHz": 2200, "highest_NQR_line_MHz": 620}, "C1": {"Vzz_1e21_V_per_m2": -2.51, "asymmetry": 0.47}, "C2": {"Vzz_1e21_V_per_m2": -2.7, "asymmetry": 0.89}}}, "structure": {"cell": {"a": 6.48, "b": 5.009, "c": 9.709}, "sites": [["Tm", "4c", 0.0354, 0.25, 0.2168], ["Tm", "4c", 0.1772, 0.25, 0.5577], ["Re", "4c", 0.2174, 0.25, 0.8684], ["C", "4c", 0.3251, 0.25, 0.0521], ["C", "4c", 0.4494, 0.25, 0.7409]], "relaxed_in": "r²SCAN", "starting_structure": "a calculated one from the Materials Project"}, "ground_state": {"method": "r²SCAN", "program": "our DFT code", "energy_above_hull_meV_per_atom": 0, "magnetic_order_without_4f_moments": "none"}, "notes_on_the_results": {"notes": ["In 10²¹ V/m², Vzz comes out as +17.7 (asymmetry 0.57) at Tm1 and +9.17 (asymmetry 0.16) at Tm2. That isn't given as a value, since the 4f electrons are frozen as a round shell, which leaves out their own gradient.", "By Löwdin's projections, Re's d orbitals hold 5.71 electrons, and dxy + dx²−y² − (dxz + dyz)/2 − dz² is +0.26, with z along the axis of Vzz. These counts move charge from anions to cations, so they compare only between sites with like neighbours, and to about 0.03 electron. A positive imbalance makes Vzz more positive, but uneven p orbitals, which aren't counted, often outweigh it.", "At C1 and C2, a coarser mesh of k-points may change the gradient by up to a quarter, or by 0.04 × 10²¹ V/m² where it is small.", "Where the asymmetry is near 1, Vzz's sign and axis say little."]}, "run_times": {"this_property": ["Our DFT code, r²SCAN single point with electric field gradients, 2 runs (20 atoms, 800 eV cutoff): 45 s (288 k-points) and 81 s (600 k-points) on 16 vCPUs (AMD EPYC).", "Our DFT code, r²SCAN single point (20 atoms, 288 k-points): 20 s on 16 vCPUs (AMD EPYC).", "Together these used 39 vCPU-minutes."]}}